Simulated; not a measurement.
{"formula": "NH4Al(BH4)4", "space_group": "Fddd", "property": "electric field gradients and quadrupole couplings", "method": {"name": "r²SCAN+rVV10", "program": "dft", "known_error": "In our tests on 74 crystals, 83 quadrupole couplings of various elements lay typically 10% from the measured ones, and within 25% four times in five, though small ones can be far off."}, "notes": ["The gradients are for atoms at rest. Vzz is the tensor's principal value of largest size. A coupling is the size of eQVzz/h, for the isotope's tabulated quadrupole moment Q (Stone, IAEA, INDC(NDS)-0833, 2021). A site's number counts its element's sites in the structure's order.", "Our tests had no ²H, and no ¹⁴N in a molecule. Where water or a CH₃, NH₃ or NH₄ group turns, a measured coupling is an average, and can be far smaller.", "The remaining notes are on the crystal's structure and ground state.", "In a crystal of molecules, the gap in r²SCAN+rVV10 was typically 35 to 45% narrower than by G₀W₀ in our tests."], "structure": {"origin_choice": 2, "cell": {"a": 9.834, "b": 11.232, "c": 15.732}, "sites": [["N", "8a", 0.125, 0.125, 0.125], ["H", "32h", 0.0207, 0.0464, 0.7927], ["H", "32h", 0.0132, 0.3405, 0.7987], ["H", "32h", 0.0549, -0.0095, 0.676], ["H", "32h", 0.0655, 0.0716, 0.1628], ["H", "32h", 0.1352, 0.2708, 0.9561], ["Al", "8b", 0.125, 0.125, 0.625], ["B", "32h", 0.0211, 0.3031, 0.9708]], "relaxed_in": "r²SCAN+rVV10", "starting_structure": "a measured one from the Crystallography Open Database"}, "values": {"sites": {"N": {"Vzz_1e21_V_per_m2": -0.025, "asymmetry": 0.7, "isotope": "14N", "quadrupole_coupling_size_MHz": 0.012, "highest_NQR_line_MHz": 0.011}, "H1": {"Vzz_1e21_V_per_m2": 1.89, "asymmetry": 0.08, "isotope": "2H", "quadrupole_coupling_size_MHz": 0.131, "highest_NQR_line_MHz": 0.101}, "H2": {"Vzz_1e21_V_per_m2": 1.55, "asymmetry": 0.42, "isotope": "2H", "quadrupole_coupling_size_MHz": 0.107, "highest_NQR_line_MHz": 0.092}, "H3": {"Vzz_1e21_V_per_m2": 1.5, "asymmetry": 0.44, "isotope": "2H", "quadrupole_coupling_size_MHz": 0.104, "highest_NQR_line_MHz": 0.089}, "H4": {"Vzz_1e21_V_per_m2": 2.96, "asymmetry": 0.01, "isotope": "2H", "quadrupole_coupling_size_MHz": 0.204, "highest_NQR_line_MHz": 0.154}, "H5": {"Vzz_1e21_V_per_m2": 1.96, "asymmetry": 0.03, "isotope": "2H", "quadrupole_coupling_size_MHz": 0.135, "highest_NQR_line_MHz": 0.102}, "Al": {"Vzz_1e21_V_per_m2": 1.39, "asymmetry": 0.03, "Vzz_axis": "along b", "isotope": "27Al", "quadrupole_coupling_size_MHz": 4.94, "highest_NQR_line_MHz": 1.48}, "B": {"Vzz_1e21_V_per_m2": -1.1, "asymmetry": 0.41, "isotope": "11B", "quadrupole_coupling_size_MHz": 1.08, "highest_NQR_line_MHz": 0.554}}}, "ground_state": {"method": "r²SCAN+rVV10", "program": "dft", "energy_above_hull_meV_per_atom": 6, "magnetic_order": "none"}, "notes_on_the_results": {"notes": ["By Löwdin's projections, Al's p orbital along the axis of Vzz holds 0.43 electrons, and the two across it 0.42 each on average. These counts move charge from anions to cations, so they compare only between sites with like neighbours, and to about 0.03 electron. In our tests an imbalance of under 0.2 electron followed the gradient poorly.", "The remaining notes are on the crystal's structure and ground state.", "Its volume ends 7% smaller and its cell's b ends 11% shorter than in the measured structure from which it began. The calculation leaves out thermal and zero-point expansion."]}, "run_times": {"this_property": ["r²SCAN+rVV10 single point with electric field gradients (52 atoms, 96 k-points): 12 s on 16 vCPUs (Intel Xeon).", "r²SCAN+rVV10 single point (52 atoms, 96 k-points): 12 s on 16 vCPUs (AMD EPYC).", "Together these used 6.4 vCPU-minutes."]}}